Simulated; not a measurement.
{"formula": "Cu2SnGeAs4", "space_group": "I-4", "property": "Bader charges", "method": {"name": "r²SCAN, with Bader's analysis of the density", "program": "our DFT code", "known_error": "In our tests on over 100 crystals, our DFT code's and VASP's mean charges of an element differed by 0.01 e in the median, and by about 0.3 e at most, in perchlorates, where our DFT code's match a calculation with all the electrons."}, "notes": ["A Bader charge is not an oxidation state: in a salt it's usually smaller, and in an alloy it also counts how the atoms share the space.", "Our own script averages the atoms' charges, and gives any maximum of the density on a bond between two like atoms of a non-metal or metalloid to those atoms.", "Electrons between the atoms, as in an electride, count as an atom's unless the density has a maximum there.", "The values leave out spin–orbit coupling."], "values": {"mean_charges_e": {"Cu": 0.22, "Sn": 0.75, "Ge": 0.45, "As": -0.41}, "mean_basin_volumes_Å3": {"Cu": 15.7, "Sn": 24.8, "Ge": 19.6, "As": 26.1}}, "structure": {"cell": {"a": 5.664, "c": 11.226}, "sites": [["Cu", "2a", 0, 0, 0], ["Cu", "2c", 0, 0.5, 0.25], ["Sn", "2b", 0, 0, 0.5], ["Ge", "2d", 0, 0.5, 0.75], ["As", "8g", 0.2208, 0.2349, 0.132]], "relaxed_in": "r²SCAN", "starting_structure": "a calculated one from the Open Quantum Materials Database"}, "ground_state": {"method": "r²SCAN", "program": "our DFT code", "energy_above_hull_meV_per_atom": 40, "magnetic_order": "none"}, "run_times": {"this_property": ["Our DFT code, r²SCAN single point with Bader charges (8 atoms, 576 k-points): 49 s on 4 vCPUs (AMD EPYC)."]}}